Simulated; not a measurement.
{"formula": "LaB3O6", "space_group": "C2/c", "property": "point defect", "of": {"defect": "interstitial O"}, "method": {"name": "HSE06 supercell at one k-point, with the atoms held where r²SCAN left them after a search in PBEsol, and corrected for its size", "program": "VASP 6.6.1, with our DFT code for the band gap and the permittivities, and pydefect 0.10.1 for the correction", "known_error": "This sort of defect wasn't checked systematically, but donors' levels deeper than 0.1 eV were 0.3 eV from measured ones on average, and anion vacancies' 0.5 eV."}, "notes": ["Charges from 0 to −2 were calculated, in a supercell of 80 atoms whose images lie 9.9 Å apart. There, at one mean-value k-point, away from Γ, VASP relaxed nine defect structures with PBEsol, and then, with r²SCAN, the best at each charge that the defect held. A relaxation stops, often at its first step in the second functional, once it is predicted to gain under 4 meV more in the first or 8 meV in the second, and that gain is counted. One that runs out of steps may have up to 50 meV left. The size correction (after Kumagai and Oba) uses a static permittivity of 8.1 to 9.5 by axis.", "Only its likeliest places were calculated, so a lower one may have been missed. Only the nearest neighbours are listed, so longer bonds may be left out.", "The remaining notes are on the crystal's structure and ground state.", "The gap in r²SCAN is typically 20 to 30% too narrow, by our tests."], "caution": "Some of these results are doubtful; see the notes after them.", "structure": {"cell": {"a": 9.943, "b": 8.177, "c": 6.515, "beta": 127.09}, "sites": [["La", "4e", 0, 0.1994, 0.25], ["B", "4e", 0, 0.7784, 0.25], ["B", "8f", 0.2264, 0.4304, 0.08], ["O", "8f", 0.1029, 0.3123, 0.9893], ["O", "8f", 0.1062, 0.1142, 0.7163], ["O", "8f", 0.2012, 0.4162, 0.4957]], "relaxed_in": "r²SCAN", "starting_structure": "a measured one from the Crystallography Open Database"}, "values": {"host_band_gap_eV": 7.39, "stable_charges": [0, -2], "further_charges_may_be_stable": true, "transition_levels": [{"charges": "0/-2", "above_valence_band_eV": 2.21, "below_conduction_band_eV": 5.18}]}, "ground_state": {"method": "r²SCAN", "program": "our DFT code", "energy_above_hull_meV_per_atom": 7, "magnetic_order": "none"}, "notes_on_the_results": {"notes": ["VASP then ran HSE06 on three of the defect's structures and on the perfect cell, with the atoms held. Those are the states that were stable in r²SCAN or might become so, and the hybrid hasn't tested any other charge. The valence-band top is the perfect cell's highest level, moved by r²SCAN's step from its k-point to the true top, and the gap of 7.4 eV is HSE06's by our DFT code.", "As the Fermi level rises through the gap, the defect's charge goes from 0 to −2. (0/−2) lies 2.21 eV above the valence-band top and 5.18 eV below the conduction-band bottom. It takes more than one electron at once, but there the charge −1 lies 0.06 eV higher, so near that a negative U isn't shown. No positive state was found to be stable in the gap.", "Counting from the valence-band top, the study from r²SCAN's energies, in the same gap, has (0/−1) at 2.05 eV; (−1/−2) at 2.29 eV.", "At a charge of −2, it has 2 B at 1.46 to 1.51 Å, and one O atom has moved 0.8 Å away from it. At a charge of 0, it has 1 B at 1.51 Å and 1 O at 1.52 Å, and one O atom has moved 0.7 Å away from it.", "At a charge of −1, HSE06 leaves a force of 0.9 eV/Å, net of any in the perfect cell, on an atom of a localised state that misses being stable by 0.06 eV, so that state might gain up to some tenths of an eV by relaxing.", "Much of the conduction-band bottom lies on La, whose 4f levels r²SCAN misplaces, so the defect's levels are less sure than usual. No run was made at a positive charge, since the search stops where PBEsol shows no level of the defect's own for more holes, so such a state isn't ruled out.", "HSE06 often makes so wide a gap too narrow, by a few tenths of an eV or, in the widest, by over 2 eV, so levels may lie further from one edge or both than is given, and one just inside the true gap may be missed.", "Another form of this crystal is 5 meV per atom lower, so this one may be unstable to a distortion that this supercell can't hold."]}, "run_times": {"this_property": ["Our DFT code, r²SCAN single point (20 atoms, 48 k-points): 12 s on 4 vCPUs (AMD EPYC).", "Our DFT code, HSE06 single point with band energies (20 atoms, 3×3×3 k-mesh, bands at 2 k-points): 50 s on 16 vCPUs (AMD EPYC).", "Our DFT code, r²SCAN single point with band energies (20 atoms, 100 k-points, bands at 4 k-points): 13 s on 4 vCPUs (AMD EPYC).", "Our DFT code, r²SCAN DFPT Γ-point phonons, permittivity and Born charges with their ground state (20 atoms, 48 k-points, further k-points of its own for the field's response): 25 s on 16 vCPUs (AMD EPYC).", "pydefect, finite-size charge corrections, 8 runs: 2 to 5 s each on 4 vCPUs (AMD EPYC), summing to 25 s.", "Its runs, timed or not, include those on the perfect crystal, and the semilocal search for the defect's structures."]}}